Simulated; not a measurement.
{"material": "amorphous SiO₂/largely crystalline HfO₂ with an oxide layer of P, at 3.6×10¹⁴ cations/cm²", "family": "thinner and thicker dipole layers between amorphous silica and largely crystalline hafnia", "design": {"dopant": "P", "codopant": null, "share": 50, "cations": 4}, "added_cations_1e14_per_cm2": {"P": 3.63}, "method": "Learned potentials made this structure. NEP89 quenched the two films, and PET-MAD relaxed them, and then, with every mass set to 25 u, melted the middle of the stack at 5000 K, held it at 3200 K for 4.5 ps, cooled it to 1400 K in 9 ps and then to 100 K, and relaxed it. r²SCAN at 500 eV (PAW, Γ point, dipole correction) then relaxed it for up to 12 steps, towards 0.12 eV/Å. Atoms tagged 0 stayed where the potentials put them, and those tagged 2 moved as one body. The undoped stacks' and crystalline oxides' values were calculated beforehand in the DFT code, with the same PAW files. A threshold shift is the vacuum step of a blank, which is the same stack with a layer of HfO₂, less this stack's. In trials with P alone, at eight cations a cell, no chain of bonds joined the silica to the hafnia in 3 of 16 cells. The shift of such a cell is that of two separate faces with the oxide between them, and not of a bonded gate stack. The blank's layer has as many cations as this one. What HSE06 adds to the blank is taken from a blank with eight. No cell was tested for whether bonds still join the silica to the hafnia.", "check_against_measurements": "At this dose the method failed its check. With La, Al and Y, mean shifts from the blank were 0.165 V off, where predicting no shift gives 0.166, though the three came out in the measured order. From the stack with no layer, which wasn't the check's zero, they were 0.05 V off. The measured values were interpolated or scaled from other doses, and the other elements and quantities are unchecked at this one. No measured shift was compared for P.", "limits": "There is no silicon channel, gate metal or fixed charge, and the layer was put at the interface by hand. The potentials have no explicit long-range electrostatics. PET-MAD's energies favour large dipoles more than r²SCAN's do, so it probably exaggerates differences between layers. The slab's free faces can set its gap. The melt's height is fixed by an assumed volume for each oxide, which the added thickness mostly repeats.", "note": "This is one small glass. Its step scatters from glass to glass by 0.6 to 1.2 V, depending on the layer, so only the mean of many is a prediction. A state's shares are as the DFT code divides it among the atoms, and another division would give other shares.", "zero_of_the_shifts": "The blank only adds HfO₂ to HfO₂, which should shift nothing, yet its vacuum step lies 0.21 ± 0.05 V from that of the stack with no layer, for an unknown cause. So the zero of these shifts is unsure by about that much, and those from the blank were mostly more negative than the measured ones.", "threshold_shift_of_all_cells_V": {"mean": -0.43, "standard_error": 0.091, "cells": 123, "mean_from_the_stack_with_no_layer": -0.207}, "r2SCAN": {"vacuum_step_hafnia_less_silica_eV": -2.041, "slab_gap_eV": 3.709, "highest_filled_state_shares": {"O": 0.95, "Si": 0.0, "Hf": 0.01, "P": 0.04}, "lowest_empty_state_shares": {"O": 0.39, "Si": 0.0, "Hf": 0.61, "P": 0.0}, "threshold_shift_V": 0.812, "largest_force_left_eV_per_angstrom": 0.059, "dopants": {"P": {"effective_coordination_number": 3.86, "oxygen_bond_angstrom": 1.534, "share_of_its_oxygens_on_Si": 0.0, "share_of_its_oxygens_on_Hf": 0.79}}, "Si_O_Si_bridges": 47, "oxygens_on_one_Si": 2, "O_O_bonds": 0}, "structure_from_the_learned_potentials": {"cell_angstrom": [10.5, 10.5, 28.0], "elements": "O Si Si O O O Si O O O O Si O Si Si O Si Si O O O Si Si O O O O O O O O O Si O O O Si Si O O O Si O O O O Si O Si O Si O O O O Si O O Si Si O O Si Si O O Si O Si O O O Hf O O Hf O O Hf O O O Hf Hf Hf O O Hf O O Hf O O Hf O O O Hf O O O O O O Hf Hf O O O O O O O O O O O Hf Hf O O O O O O Hf Hf O O Hf O O Hf Hf Hf O O O O Hf O Hf Hf Hf O O P P P O O O O O O O O P", "tags": "11011110011110101111101110110111100101000000001100000110011111001001000012212211222112212211122211111112211121121222122111212212221122222111122111111111111111", "positions_angstrom": [[1.43, 2.486, 9.45], [1.707, 7.948, 9.093], [0.545, 3.571, 8.604], [0.437, 2.384, 11.951], [0.07, 4.68, 9.738], [8.38, 2.961, 11.629], [4.625, 2.21, 11.286], [4.433, 6.752, 5.017], [5.133, 9.379, 5.513], [8.513, 9.469, 10.367], [4.857, 5.491, 9.251], [10.106, 6.157, 10.267], [8.883, 0.546, 12.446], [8.955, 9.348, 6.653], [5.284, 9.896, 11.787], [5.259, 4.156, 5.073], [0.031, 7.6, 12.89], [8.3, 9.574, 12.001], [1.302, 8.5, 12.337], [4.868, 1.808, 9.72], [7.233, 5.135, 12.338], [8.358, 6.497, 7.907], [2.41, 9.374, 11.556], [5.713, 3.309, 11.672], [3.105, 2.737, 11.464], [4.256, 7.725, 7.454], [8.692, 6.426, 9.497], [10.259, 6.294, 11.885], [6.817, 6.023, 7.83], [5.006, 0.937, 12.21], [9.154, 8.462, 12.759], [6.713, 9.406, 12.391], [5.769, 0.573, 9.181], [9.848, 2.943, 7.629], [9.446, 10.3, 7.867], [3.903, 9.14, 12.208], [4.066, 5.213, 5.451], [1.723, 2.004, 11.008], [5.896, 3.523, 7.483], [5.955, 1.586, 5.558], [10.474, 4.151, 5.34], [6.244, 3.152, 5.937], [1.408, 8.662, 7.69], [2.59, 8.597, 5.45], [10.284, 9.016, 5.728], [8.441, 7.936, 7.227], [7.148, 3.932, 11.276], [9.707, 1.25, 10.062], [6.064, 0.06, 6.171], [7.864, 3.404, 5.75], [1.165, 8.214, 6.157], [2.559, 4.74, 5.003], [1.379, 4.453, 7.506], [7.343, 0.949, 9.15], [1.995, 0.435, 11.357], [1.242, 4.994, 5.955], [0.971, 6.608, 5.986], [2.496, 6.542, 8.994], [9.468, 1.791, 11.582], [8.766, 0.188, 9.303], [5.47, 9.821, 10.164], [7.122, 4.175, 9.688], [9.262, 3.897, 6.415], [3.867, 6.323, 8.244], [2.563, 8.915, 10.014], [5.434, 0.229, 7.671], [4.122, 8.143, 5.856], [0.34, 7.505, 9.752], [6.134, 4.733, 8.544], [9.126, 5.378, 7.057], [7.634, 10.082, 6.014], [3.843, 5.244, 7.05], [3.966, 2.411, 17.527], [5.6, 7.736, 21.18], [5.599, 10.46, 20.987], [0.41, 0.519, 16.676], [9.1, 7.736, 21.179], [7.352, 5.25, 22.942], [0.478, 7.944, 16.321], [7.345, 5.934, 19.321], [9.102, 10.459, 20.987], [0.349, 2.809, 22.992], [9.1, 3.957, 22.568], [9.303, 5.349, 18.93], [7.263, 2.305, 16.973], [3.849, 5.25, 22.942], [9.098, 2.485, 21.179], [3.495, 7.595, 17.629], [3.849, 8.058, 22.994], [7.349, 2.808, 22.997], [8.878, 10.275, 18.834], [0.397, 0.49, 19.07], [8.335, 5.415, 14.91], [9.101, 9.206, 22.57], [0.35, 8.058, 22.993], [0.351, 0.001, 22.944], [9.814, 9.16, 17.435], [1.904, 5.005, 18.786], [4.57, 4.098, 13.822], [4.372, 8.158, 15.896], [7.28, 9.116, 18.937], [0.206, 3.987, 19.025], [0.554, 2.162, 15.404], [0.349, 5.251, 22.942], [2.1, 3.956, 22.568], [6.534, 4.721, 14.127], [3.746, 6.397, 19.306], [0.276, 7.204, 14.434], [7.35, 10.499, 22.944], [5.624, 1.069, 17.239], [3.646, 3.909, 18.884], [9.102, 5.21, 20.984], [3.948, 1.185, 19.336], [2.101, 10.459, 20.987], [5.6, 5.21, 20.986], [5.6, 2.485, 21.181], [7.37, 1.202, 19.313], [5.6, 3.957, 22.569], [7.349, 6.621, 21.468], [3.798, 2.14, 15.378], [6.074, 3.49, 18.067], [1.923, 6.385, 17.184], [2.1, 2.485, 21.179], [0.73, 9.696, 15.363], [3.85, 2.809, 22.994], [3.85, 1.37, 21.47], [5.488, 5.192, 18.85], [7.35, 8.058, 22.996], [2.099, 5.21, 20.985], [2.1, 9.206, 22.569], [0.345, 6.521, 19.384], [4.108, 9.126, 18.839], [0.349, 6.62, 21.467], [5.601, 9.207, 22.57], [0.348, 1.37, 21.469], [2.1, 7.737, 21.177], [3.85, 0.0, 22.945], [8.933, 1.112, 17.149], [1.802, 3.604, 17.055], [2.38, 10.346, 18.923], [1.901, 8.896, 17.59], [7.349, 1.371, 21.47], [3.849, 6.621, 21.468], [5.767, 10.332, 18.892], [5.459, 6.622, 17.345], [6.928, 8.376, 16.118], [3.794, 3.611, 15.01], [5.78, 7.476, 15.979], [1.17, 3.5, 15.69], [9.58, 6.318, 16.94], [6.95, 3.068, 15.214], [0.068, 4.581, 15.442], [8.675, 4.12, 17.122], [4.212, 4.298, 16.307], [2.34, 1.07, 17.344], [5.838, 6.421, 14.858], [2.242, 3.948, 14.633], [9.212, 5.106, 16.056]]}, "structure_after_r2SCAN": {"cell_angstrom": [10.5, 10.5, 28.0], "elements": "O Si Si O O O Si O O O O Si O Si Si O Si Si O O O Si Si O O O O O O O O O Si O O O Si Si O O O Si O O O O Si O Si O Si O O O O Si O O Si Si O O Si Si O O Si O Si O O O Hf O O Hf O O Hf O O O Hf Hf Hf O O Hf O O Hf O O Hf O O O Hf O O O O O O Hf Hf O O O O O O O O O O O Hf Hf O O O O O O Hf Hf O O Hf O O Hf Hf Hf O O O O Hf O Hf Hf Hf O O P P P O O O O O O O O P", "tags": "11011110011110101111101110110111100101000000001100000110011111001001000012212211222112212211122211111112211121121222122111212212221122222111122111111111111111", "positions_angstrom": [[1.459, 2.504, 9.43], [1.713, 7.952, 9.086], [0.545, 3.571, 8.604], [0.452, 2.438, 11.923], [0.073, 4.683, 9.743], [8.428, 3.161, 11.684], [4.65, 2.332, 11.317], [4.433, 6.752, 5.017], [5.133, 9.379, 5.513], [8.464, 9.603, 10.309], [4.86, 5.494, 9.253], [10.103, 6.166, 10.251], [8.809, 0.689, 12.383], [8.955, 9.348, 6.653], [5.265, 10.006, 11.774], [5.259, 4.156, 5.073], [-0.013, 7.728, 12.775], [8.252, 9.71, 11.932], [1.286, 8.587, 12.262], [4.956, 1.971, 9.751], [7.128, 5.415, 12.13], [8.358, 6.497, 7.907], [2.421, 9.442, 11.508], [5.726, 3.441, 11.827], [3.117, 2.824, 11.445], [4.256, 7.725, 7.454], [8.682, 6.417, 9.498], [10.252, 6.356, 11.866], [6.817, 6.023, 7.83], [4.989, 1.041, 12.22], [9.118, 8.573, 12.621], [6.689, 9.514, 12.366], [5.776, 0.696, 9.152], [9.848, 2.943, 7.629], [9.446, 10.3, 7.867], [3.901, 9.218, 12.178], [4.066, 5.213, 5.451], [1.746, 2.064, 10.993], [5.896, 3.523, 7.483], [5.955, 1.586, 5.558], [10.474, 4.151, 5.34], [6.244, 3.152, 5.937], [1.408, 8.662, 7.69], [2.59, 8.597, 5.45], [10.284, 9.016, 5.728], [8.441, 7.936, 7.227], [7.155, 4.056, 11.277], [9.655, 1.399, 10.021], [6.064, 0.06, 6.171], [7.864, 3.404, 5.75], [1.165, 8.214, 6.157], [2.559, 4.74, 5.003], [1.379, 4.453, 7.506], [7.344, 1.073, 9.05], [2.027, 0.5, 11.305], [1.242, 4.994, 5.955], [0.971, 6.608, 5.986], [2.503, 6.547, 9.004], [9.454, 1.929, 11.552], [8.752, 0.305, 9.25], [5.455, 9.971, 10.156], [7.092, 4.122, 9.682], [9.262, 3.897, 6.415], [3.867, 6.323, 8.244], [2.566, 8.944, 9.983], [5.434, 0.229, 7.671], [4.122, 8.143, 5.856], [0.332, 7.51, 9.721], [6.134, 4.733, 8.544], [9.126, 5.378, 7.057], [7.634, 10.082, 6.014], [3.843, 5.244, 7.05], [3.5, 3.03, 17.104], [5.117, 8.394, 20.831], [5.116, 11.118, 20.638], [-0.058, 1.027, 16.295], [8.617, 8.394, 20.83], [6.869, 5.908, 22.592], [0.049, 8.456, 16.086], [6.857, 6.546, 18.966], [8.619, 11.117, 20.638], [-0.134, 3.467, 22.642], [8.617, 4.615, 22.219], [8.82, 5.938, 18.594], [6.791, 2.883, 16.656], [3.366, 5.908, 22.593], [8.615, 3.143, 20.83], [3.083, 8.255, 17.292], [3.366, 8.716, 22.644], [6.866, 3.466, 22.648], [8.414, 10.901, 18.473], [-0.077, 1.117, 18.726], [7.639, 6.056, 14.722], [8.618, 9.864, 22.221], [-0.133, 8.716, 22.644], [-0.132, 0.659, 22.595], [9.349, 9.727, 17.156], [1.418, 5.626, 18.441], [3.985, 4.664, 13.4], [3.952, 8.764, 15.544], [6.777, 9.78, 18.56], [-0.266, 4.605, 18.78], [0.07, 2.657, 15.024], [-0.134, 5.909, 22.593], [1.618, 4.614, 22.219], [5.993, 5.175, 13.728], [3.306, 7.04, 18.967], [0.165, 7.456, 14.345], [6.867, 11.157, 22.595], [5.129, 1.67, 16.863], [3.13, 4.537, 18.465], [8.619, 5.868, 20.635], [3.467, 1.849, 18.983], [1.618, 11.117, 20.638], [5.118, 5.868, 20.636], [5.118, 3.143, 20.832], [6.89, 1.875, 18.945], [5.118, 4.615, 22.219], [6.866, 7.279, 21.119], [3.239, 2.714, 14.963], [5.533, 4.098, 17.664], [1.512, 7.041, 16.912], [1.618, 3.142, 20.83], [0.209, 10.155, 15.017], [3.367, 3.467, 22.645], [3.367, 2.028, 21.121], [5.006, 5.803, 18.493], [6.868, 8.716, 22.646], [1.616, 5.868, 20.636], [1.617, 9.864, 22.22], [-0.168, 7.163, 19.019], [3.642, 9.783, 18.504], [-0.134, 7.278, 21.118], [5.118, 9.864, 22.221], [-0.134, 2.028, 21.12], [1.616, 8.394, 20.828], [3.367, 0.658, 22.596], [8.458, 1.674, 16.784], [1.109, 4.301, 16.652], [1.906, 11.014, 18.572], [1.446, 9.556, 17.25], [6.866, 2.029, 21.121], [3.366, 7.279, 21.118], [5.279, 10.999, 18.553], [4.949, 7.129, 16.928], [6.526, 8.728, 15.645], [3.195, 4.184, 14.581], [5.294, 7.947, 15.533], [0.561, 4.055, 15.28], [9.17, 6.802, 16.591], [6.431, 3.625, 14.898], [-0.67, 4.977, 14.935], [8.156, 4.671, 16.832], [3.601, 4.873, 15.881], [1.846, 1.715, 16.987], [5.199, 6.903, 14.408], [1.636, 4.508, 14.221], [8.639, 5.644, 15.72]]}, "run_times": ["melt and quench of 2 cells with the learned potential PET-MAD, 64 runs (158 atoms): 2,179 to 6,415 s each on 4 vCPUs (AMD EPYC, Intel Xeon).", "r²SCAN relaxation, 128 runs (158 atoms): 103 to 735 s each on 16 vCPUs (AMD EPYC, Intel Xeon).", "HSE06 single point, 4 runs (158 atoms): 361 to 470 s each on 16 vCPUs (AMD EPYC)."]}